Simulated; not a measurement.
{"formula": "AgCd3Br8", "space_group": "C2/m", "property": "relaxed structure and formation energy", "method": {"name": "r²SCAN+rVV10", "program": "dft", "known_error": "On layered crystals in our tests, it missed measured formation enthalpies by 0.08 eV per atom and volumes by 1.9% on average. Its competing phases and elements may have used any of our builds. Put on one zero, their energies agreed within 0.13 meV per atom in nine of ten, but about one magnetic run in fifty ended in another state."}, "notes": ["The hull is built from a list of measured and predicted phases of these elements, in the same method. Most of those were relaxed by a learned potential and then loosely by DFT, which in a few left the potential's cell as it was.", "In our tests the cohesive energies of 22 transition metals missed by 0.4 eV per atom on average, and a compound carries its elements' errors in proportion.", "The states at the Fermi level are averaged over about 0.1 eV.", "A label such as Cd1 counts that element's sites, in the structure's order.", "The formation energy is relative to fcc Ag, hcp Cd and solid Br₂.", "Our list of phases has no other structure of this formula, so none was compared.", "Without a U, r²SCAN+rVV10 can turn an insulating oxide or halide with moments into a metal.", "r²SCAN+rVV10 can give a metal moments that are too large, or that the real one lacks, and can choose the wrong order."], "caution": "Some of these results are doubtful; see the notes after them.", "structure": {"cell": {"a": 13.58, "b": 8.035, "c": 7.833, "beta": 127.47}, "sites": [["Ag", "2a", 0, 0, 0], ["Cd", "2b", 0, 0.5, 0], ["Cd", "4e", 0.25, 0.25, 0], ["Br", "4i", 0.2412, 0, 0.2464], ["Br", "4i", 0.2431, 0, 0.7482], ["Br", "8j", -0.0028, 0.2556, 0.7467]], "relaxed_in": "r²SCAN+rVV10", "before_relaxation": {"source": "a calculated one from the Alexandria database", "space_group": "C2/m", "cell": {"a": 13.864, "b": 8.201, "c": 8.336, "beta": 126.52}, "sites": [["Ag", "2a", 0, 0, 0], ["Cd", "2b", 0, 0.5, 0], ["Cd", "4e", 0.25, 0.25, 0], ["Br", "4i", 0.238, 0, 0.2288], ["Br", "4i", 0.2476, 0, 0.7645], ["Br", "8j", 0.0021, 0.2555, 0.7648]]}}, "values": {"formation_energy_eV_per_atom": -0.846, "energy_above_hull_meV_per_atom": 18, "cohesive_energy_eV_per_atom": 2.43, "band_gap_eV": 0.0, "states_at_fermi_level_per_eV_per_atom": 0.14, "unenhanced_sommerfeld_coefficient_mJ_per_K2_per_mol_of_atoms": 0.32, "density_g_per_cm3": 5.31, "volume_Å3_per_atom": 28.27, "magnetic_order": "antiferromagnetic", "kind_of_order_is_decided_in_this_method": false, "net_moment_μB_per_formula_unit": 0.0, "dimensions_of_bonding": 2, "is_polar": false, "nearest_neighbours_Å": {"Ag–Br": 2.6, "Cd–Br": 2.73}, "neighbours": {"Ag": "6 Br (2 at 2.60 and 4 at 2.84 Å) [AgBr₆ octahedron]", "Cd1": "6 Br at 2.77 Å [CdBr₆ octahedron]", "Cd2": "6 Br (2 at 2.73, 2 at 2.78 and 2 at 2.84 Å) [CdBr₆ octahedron]", "Br1": "1 Ag at 2.60 Å and 2 Cd at 2.84 Å", "Br2": "3 Cd (1 at 2.77 and 2 at 2.78 Å)", "Br3": "2 Cd at 2.73 and 2.77 Å and 1 Ag at 2.84 Å"}, "shortest_distances_of_other_pairs_Å": {"Ag–Cd": 3.94, "Cd–Cd": 3.94}, "lowest_mixture_of_other_formulas": [{"formula": "CdBr2", "space_group": "P6_3mc", "share_of_atoms": 0.75, "formation_energy_eV_per_atom": -1.048, "structure_is_from": "the Materials Project"}, {"formula": "Ag3Br4", "space_group": "C2/m", "share_of_atoms": 0.194, "formation_energy_eV_per_atom": -0.397, "structure_is_by_analogy": true}, {"formula": "Br2", "share_of_atoms": 0.056}], "energy_above_that_mixture_meV_per_atom": 18}, "notes_on_the_results": {"notes": ["DFT reaches this structure both by itself and after a learned potential has taken the relaxation's first steps. No distortion of lower symmetry was looked for, except any that an order of spins or orbitals brings, so the crystal may be unstable against one.", "Through its 6 Br, Ag shares edges with 6 Cd. Through its 6 Br, each Cd shares edges with 2 Ag and 4 Cd.", "The strongest bonds, judged by their lengths, form layers, and the shortest contact between those is Br–Br at 3.81 Å.", "The magnetic order is undecided, since the lowest states are too close to rank with confidence.", "Any gap is under 0.05 eV. Its Fermi level lies about 0.3 eV below a gap of about 2.6 eV, with 2 holes between them for every 24 atoms."]}, "run_times": {"relaxation_and_ground_state": ["The learned potential PET-MAD, first guess at the structure, which DFT may not use (12 atoms): 13 s on 4 vCPUs (AMD EPYC).", "r²SCAN+rVV10 single point, 3 runs (12 atoms): from 9 s (60 k-points, light settings) to 24 s (3×3×3 k-mesh, spin-polarised) on 4 vCPUs, summing to 50 s.", "r²SCAN+rVV10 single point, 16 runs (spin-polarised, light settings): from 6 s (12 atoms, 60 k-points) to 28 s (24 atoms, 30 k-points) on 16 vCPUs, summing to 3.6 min.", "r²SCAN+rVV10 relaxation, 7 runs (spin-polarised): from 11 s (12 atoms, 48 k-points, 2 steps) to 58 s (12 atoms, 300 k-points, 2 steps) on 16 vCPUs, summing to 3.5 min.", "r²SCAN+rVV10 single point with band energies (24 atoms, 150 k-points, bands at 119 k-points, spin-polarised): 83 s on 16 vCPUs (AMD EPYC).", "Together these used 2.4 vCPU-hours."]}}